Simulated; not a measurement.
{"formula": "TbWO4Br", "space_group": "P-1", "property": "Bader charges", "method": {"name": "r²SCAN, with Bader's analysis of the density", "program": "our DFT code", "known_error": "In our tests on ten compounds of lanthanides with 4f in the core, our DFT code's charge on the lanthanide was 0.03 to 0.08 e higher than VASP's, and no other element's differed by more."}, "notes": ["Sites are numbered by element in the order of the structure's list, and are given only where an element's atoms differ by 0.05 e or more.", "A Bader charge is not an oxidation state: in a salt it's usually smaller, and in an alloy it also counts how the atoms share the space.", "Our own script averages the atoms' charges, and gives any maximum of the density on a bond between two like atoms of a non-metal or metalloid to those atoms.", "The values leave out spin–orbit coupling.", "The remaining notes are on the crystal's structure and ground state.", "Tb is calculated as trivalent, with its 4f electrons held in the core, so their moment and levels are left out. Its PAW file is pslibrary's, regenerated with an added f projector that was set by agreement with VASP.", "Tb's filled 4f level can really lie above the anions' bands, and narrow the gap greatly.", "The gap in r²SCAN is usually too narrow, unless a real 4f level lies inside it.", "The ground state's values with spin–orbit coupling are our DFT code's without it, plus the changes that VASP finds in r²SCAN, since our DFT code can't add it with our PAW files that hold 4f electrons in the core."], "values": {"mean_charges_e": {"Tb": 2.26, "W": 3.0, "O": -1.14, "Br": -0.7}, "charges_of_unlike_sites_e": {"Tb1": 2.3, "Tb2": 2.22, "O1": -1.21, "O2": -1.15, "O3": -1.21, "O4": -1.1, "O5": -1.14, "O6": -1.11, "O7": -1.1, "O8": -1.11}, "mean_basin_volumes_Å3": {"Tb": 14.4, "W": 11.1, "O": 16.0, "Br": 35.7}}, "structure": {"cell": {"a": 6.948, "b": 7.26, "c": 10.932, "alpha": 103.37, "beta": 108.1, "gamma": 94.36}, "sites": [["Tb", "2i", 0.1207, 0.3398, 0.2342], ["Tb", "2i", 0.1611, 0.1097, 0.7321], ["W", "2i", 0.2263, 0.8157, 0.1328], ["W", "2i", 0.2686, 0.5886, 0.6256], ["O", "2i", 0.0951, 0.011, 0.1821], ["O", "2i", 0.1386, 0.6359, 0.1982], ["O", "2i", 0.1568, 0.7838, 0.7018], ["O", "2i", 0.1571, 0.7345, 0.9579], ["O", "2i", 0.1622, 0.5046, 0.4485], ["O", "2i", 0.2264, 0.4017, 0.6975], ["O", "2i", 0.4653, 0.3472, 0.3328], ["O", "2i", 0.5053, 0.1176, 0.7952], ["Br", "2i", 0.2381, -0.0051, 0.4794], ["Br", "2i", 0.3136, 0.2816, 0.0192]], "relaxed_in": "r²SCAN", "starting_structure": "a calculated one from the Materials Project"}, "ground_state": {"method": "r²SCAN", "program": "our DFT code", "energy_above_hull_meV_per_atom": 0, "magnetic_order_without_4f_moments": "none"}, "run_times": {"this_property": ["Our DFT code, r²SCAN single point with Bader charges (28 atoms, 84 k-points): 26 s on 16 vCPUs (AMD EPYC)."]}}